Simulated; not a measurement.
{"molecule": "InCl2(NH3)", "what": "The cross section and rate for the ionisation of amminedichloroindium by electrons, with its polarisability, in the gas", "formula": "H3Cl2InN", "ligands": {"NH3": "ammine"}, "about": "Each species is calculated as one molecule in vacuum, in its lowest form found. Molecules are chosen to fill series, and some have never been made.", "series": ["The ions of MCl2(NH3), in the gas", "The ions of In(NH3)X2, in the gas", "The ions of InCl2L (L neutral), in the gas", "The ions of InClₙ(NH3), in the gas"], "method": {"structure": "The lowest form found of the neutral, a doublet, from starts that the learned potential OrbMol-v2 proposed. It was relaxed in ωB97X-D3(BJ), in PySCF.", "cross_section": "The binary-encounter-Bethe (BEB) model of Kim and Rudd (Phys. Rev. A 50, 3954), a formula with no fitted constant, on the binding and kinetic energies of Hartree–Fock orbitals from PySCF 2.15.1. Those are in def2-TZVP. The level with the largest share (98%) of the orbital that ωB97X-D3(BJ)'s ion lacks is moved to ωB97M-V's vertical ionisation energy, as is any that lies above that, and the others keep Hartree–Fock's energies, which are often too deep. The rates depend strongly on those levels, so they're rougher than the peak. It's the total over all the ions that a collision gives, but leaves out excitation followed by autoionisation. Orbitals of like energies are listed together. Atoms beyond Ne have that basis uncontracted, and SBKJC core potentials, after Huo and Kim (Chem. Phys. Lett. 319, 576). Ionisation from those cores is left out.", "on_G₀W₀'s_levels": "The same sum, on ωB97X-D3(BJ)'s orbitals in that basis, with their binding energies from PySCF's G₀W₀ (density-fitted, by analytic continuation), and with no level moved. Each estimates a band of the photoelectron spectrum, without spin–orbit coupling, though beyond about 20 eV a real band often breaks up into satellites. Levels that DFT puts deeper than 40 eV only keep DFT's energies, and are marked so. A level's make-up is Löwdin's, in the free atoms' orbitals. Each spin has levels of its own, which only roughly stand for the ion's multiplets.", "dipole_and_polarisability": "ωB97M-V without its VV10 term, in PySCF, with all electrons in x2c-TZVPPall and diffuse functions. The polarisability is the electronic part alone, from the dipole in small static fields."}, "checks_against_measurements": ["On 13 measured peak cross sections of main-group molecules (etchants, CO2 and halides of Si, Ga, Ge and Sn), BEB on Hartree–Fock's levels is off by a mean of 1.54 Å² (20.6%), and it misses the limits that were set beforehand (20% in values, 50% in their differences, and 85% of those with the right sign). Its mean signed error is -9.8%, and its largest is 3.71 Å². Its differences between related molecules are 38% off, and 10 of the 11 that are clearly not zero have the right sign. On those 13, BEB on G₀W₀'s levels is off by 22.7%, and misses the limits too. On 7 more (alcohols, oxides of nitrogen and C2H2), which are too few to judge, the two are off by 12.5% and 20.6%, or 16.1% and 19.5% with a rough value for SiMe4.", "The rates, and the cross sections away from the peak, aren't checked.", "On 240 measured photoelectron bands up to 20 eV, of 50 small closed-shell molecules with no metal (matched in order), G₀W₀ is off by a mean of 0.24 eV (1.6%) and at most 1.0 eV, which passes the limit of 3% that was set beforehand. On 58 measured first bands of closed shells, many with heavy atoms, G₀W₀ is off by a mean of 0.15 eV (1.3%) and at most 0.5 eV, which passes the limit of 3% that was set beforehand. Radicals' aren't checked.", "On 16 measured polarisabilities (of hydrides, halides, three metallocenes and OsO4), ωB97M-V is off by a mean of 0.31 Å³ (3.6%), which passes the limit of 6% that was set beforehand, as do its trends. It had no case like this one, so this counts as unchecked."], "vertical_ionisation_energy_eV": {"ωB97M-V": 8.1, "PBE0-D3(BJ)": 8.09, "r²SCAN-D4": 8.12, "B2GP-PLYP-D3(BJ)": 8.11, "CCSD(T)": 8.11}, "Hartree–Fock_orbitals_[binding_eV,kinetic_eV,electrons]": [[8.6, 21.7, 1, "moved to the ionisation energy"], [11.5, 23.7, 3], [11.8, 23.7, 4], [12.1, 21.8, 1], [12.2, 24.5, 1], [12.8, 24.6, 1], [13.1, 28.9, 1], [13.7, 31.2, 1], [15.8, 33.4, 1], [16.3, 31.0, 1], [19.7, 36.6, 4], [27.3, 55.7, 3], [27.7, 59.6, 1], [28.6, 122.5, 6], [29.4, 79.8, 4], [33.7, 49.7, 2], [98.1, 89.6, 6], [145.3, 59.7, 2], [425.5, 601.8, 2]], "BEB_cross_section_Å²": {"10 eV": 0.266, "12 eV": 0.644, "15 eV": 2.57, "20 eV": 5.54, "30 eV": 9.41, "50 eV": 12.6, "70 eV": 13.3, "100 eV": 12.9, "200 eV": 10.2, "500 eV": 6.11, "1000 eV": 3.74}, "its_peak": {"eV": 72, "Å²": 13.3}, "BEB_rate_coefficient_for_Maxwellian_electrons_m³_per_s": {"kT = 2 eV": {"value": 4.8e-16, "with_the_methods'_highest_and_lowest_ionisation_energies": [4.7e-16, 4.8e-16]}, "kT = 3 eV": {"value": 3.4e-15, "with_the_methods'_highest_and_lowest_ionisation_energies": [3.4e-15, 3.4e-15]}, "kT = 5 eV": {"value": 2e-14, "with_the_methods'_highest_and_lowest_ionisation_energies": [2e-14, 2e-14]}, "kT = 10 eV": {"value": 9.8e-14, "with_the_methods'_highest_and_lowest_ionisation_energies": [9.8e-14, 9.8e-14]}}, "on_G₀W₀'s_levels": {"G₀W₀_levels_[binding_eV,kinetic_eV,electrons,make-up]": [[8.3, 24.2, 1, "40% In 5s, 30% Cl 3p"], [10.8, 24.1, 3, "99% Cl 3p"], [11.0, 25.1, 3, "93% Cl 3p"], [11.2, 22.3, 2, "92% Cl 3p"], [11.5, 25.0, 1, "89% Cl 3p"], [11.9, 25.3, 1, "91% Cl 3p"], [12.3, 32.2, 1, "52% Cl 3p, 29% N 2p"], [12.7, 34.4, 1, "44% Cl 3p, 36% N 2p"], [14.7, 30.4, 1, "48% N 2p, 22% Cl 3p"], [15.0, 28.6, 1, "42% N 2p, 27% In 5s"], [18.6, 37.4, 4, "66% N 2p, 30% H 1s"], [23.4, 75.4, 3, "53% In 4d, 41% Cl 3s"], [23.8, 82.2, 1, "60% In 4d, 34% Cl 3s"], [24.9, 56.0, 3, "51% Cl 3s, 42% In 4d"], [24.9, 62.5, 1, "49% In 4d, 45% Cl 3s"], [24.9, 120.8, 6, "99% In 4d"], [29.7, 50.3, 2, "60% N 2s, 34% H 1s"], [85.6, 89.8, 6, "100% In 4p", "DFT's"], [128.7, 60.5, 2, "100% In 4s", "DFT's"], [394.1, 601.4, 2, "100% N 1s", "DFT's"]], "BEB_cross_section_Å²": {"10 eV": 0.22, "12 eV": 0.988, "15 eV": 3.26, "20 eV": 6.55, "30 eV": 10.9, "50 eV": 14.3, "70 eV": 14.9, "100 eV": 14.4, "200 eV": 11.4, "500 eV": 6.75, "1000 eV": 4.12}, "its_peak": {"eV": 70, "Å²": 14.9}, "BEB_rate_coefficient_for_Maxwellian_electrons_m³_per_s": {"kT = 2 eV": 5.7e-16, "kT = 3 eV": 4.2e-15, "kT = 5 eV": 2.4e-14, "kT = 10 eV": 1.1e-13}, "agreement": "Its first level, at 8.26 eV, is 2% above ωB97M-V's vertical ionisation energy. Its peak is 12% above that on Hartree–Fock's levels, and its rate at kT = 3 eV is 22% above theirs."}, "in_ωB97M-V": {"dipole_moment_D": 5.65, "mean_polarisability_Å³": 12.5}, "atoms_in_ωB97X-D3(BJ)_Å": "In 0.000 0.000 0.000; Cl -0.205 -0.411 -2.331; Cl 0.907 -1.815 1.236; N 2.162 0.859 -0.345; H 2.375 1.806 -0.050; H 2.319 0.784 -1.346; H 2.787 0.216 0.133", "run_times": ["ωB97X-D3(BJ) relaxations of a neutral species, with its vibrations, and its single points in four functionals and with spin–orbit coupling, and its ions at that structure, its Hartree–Fock orbitals and its dipole in small fields, in PySCF (7 atoms): 476 s on 4 vCPUs (AMD EPYC).", "ωB97X-D3(BJ) single points of a neutral and its cation, with the neutral's Hartree–Fock orbitals and G0W0 levels, in PySCF (7 atoms): 79 s on 4 vCPUs (Intel Xeon)."]}